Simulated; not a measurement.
{"formula": "Li3Pd2Sn", "space_group": "Fddd", "property": "Bader charges", "method": {"name": "r²SCAN, with Bader's analysis of the density", "program": "our DFT code", "known_error": "In our tests on over 100 crystals, our DFT code's and VASP's mean charges of an element differed by 0.01 e in the median, and by about 0.3 e at most, in perchlorates, where our DFT code's match a calculation with all the electrons."}, "notes": ["A Bader charge is not an oxidation state: in a salt it's usually smaller, and in an alloy it also counts how the atoms share the space.", "Our own script averages the atoms' charges, and gives any maximum of the density on a bond between two like atoms of a non-metal or metalloid to those atoms.", "Electrons between the atoms, as in an electride, count as an atom's unless the density has a maximum there.", "The values leave out spin–orbit coupling.", "The remaining notes are on the crystal's structure and ground state.", "The crystal's relaxation began in space group C2/c with 12 atoms in the primitive cell, and ended within 0.03 Å of the higher symmetry of space group Fddd."], "structure": {"origin_choice": 2, "cell": {"a": 5.619, "b": 7.74, "c": 16.845}, "sites": [["Li", "8a", 0.125, 0.125, 0.125], ["Li", "16g", 0.125, 0.125, 0.2914], ["Pd", "16g", 0.125, 0.125, 0.4548], ["Sn", "8b", 0.125, 0.125, 0.625]], "relaxed_in": "r²SCAN", "starting_structure": "a calculated one from the Alexandria database"}, "values": {"mean_charges_e": {"Li": 0.85, "Pd": -1.17, "Sn": -0.22}, "mean_basin_volumes_Å3": {"Li": 3.6, "Pd": 27.8, "Sn": 25.2}}, "ground_state": {"method": "r²SCAN", "program": "our DFT code", "energy_above_hull_meV_per_atom": 3, "magnetic_order": "none"}, "run_times": {"this_property": ["Our DFT code, r²SCAN single point with Bader charges (12 atoms, 540 k-points): 23 s on 16 vCPUs (Intel Xeon)."]}}